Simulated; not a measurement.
{"formula": "Cu6AuSi", "space_group": "P-6m2", "property": "electric field gradients and quadrupole couplings", "method": {"name": "r²SCAN", "program": "dft", "known_error": "These runs use's own PAW data, which differ from the ground state's."}, "notes": ["The gradients are for atoms at rest. Vzz is the tensor's principal value of largest size. A coupling is the size of eQVzz/h, for the isotope's tabulated quadrupole moment Q (Stone, IAEA, INDC(NDS)-0833, 2021). A site's number counts its element's sites in the structure's order.", "Spin–orbit coupling is left out, which can move the gradients at and beside Au. In our tests it moved some heavy elements' by next to nothing, and Bi's in Bi₂Se₃ by over half."], "caution": "Some of these results are doubtful; see the notes after them.", "values": {"sites": {"Cu1": {"Vzz_1e21_V_per_m2": -1.31, "asymmetry": 0.83, "isotope": "63Cu", "quadrupole_coupling_size_MHz": 6.97, "highest_NQR_line_MHz": 3.86}, "Cu2": {"Vzz_1e21_V_per_m2": 2.49, "asymmetry": 0.29, "isotope": "63Cu", "quadrupole_coupling_size_MHz": 13.2, "highest_NQR_line_MHz": 6.71}, "Au": {"Vzz_1e21_V_per_m2": -0.16, "asymmetry": 0.0, "Vzz_axis": "along c", "isotope": "197Au", "quadrupole_coupling_size_MHz": 2.07, "highest_NQR_line_MHz": 1.03}, "Si": {"Vzz_1e21_V_per_m2": -0.62, "asymmetry": 0.0}}}, "structure": {"cell": {"a": 5.21, "c": 4.22}, "sites": [["Cu", "3j", 0.4977, 0.5023, 0], ["Cu", "3k", 0.827, 0.173, 0.5], ["Au", "1a", 0, 0, 0], ["Si", "1d", "1/3", "2/3", 0.5]], "relaxed_in": "r²SCAN", "starting_structure": "a calculated one from the Alexandria database"}, "ground_state": {"method": "r²SCAN", "program": "dft", "energy_above_hull_meV_per_atom": 40, "magnetic_order": "none"}, "notes_on_the_results": {"notes": ["At Au, a coarser mesh of k-points changes the gradient by 16%.", "By Löwdin's projections in the DFT code, Au's d orbitals hold 9.75 electrons, and dxy + dx²−y² − (dxz + dyz)/2 − dz² is 0.00, with z along the axis of Vzz. These counts move charge from anions to cations, so they compare only between sites with like neighbours, and to about 0.03 electron. A positive imbalance makes Vzz more positive, but uneven p orbitals, which aren't counted, often outweigh it.", "The gradient at Au is less sure than the known error says. Those of linear gold(I) were 11 to 38% too small, and those of square-planar gold(III) up to 1.9 mm/s off, most of all where the measured one is near zero.", "At Cu1, Cu2 and Si, a coarser mesh of k-points may change the gradient by up to a quarter, or by 0.04 × 10²¹ V/m² where it is small.", "Where the asymmetry is near 1, Vzz's sign and axis say little."]}, "run_times": {"this_property": ["r²SCAN single point with electric field gradients (8 atoms, 4,864 k-points): 2.4 min on 4 vCPUs (Intel Xeon).", "r²SCAN single point with electric field gradients on a coarser k-mesh as a check (8 atoms, 2,160 k-points): 30 s on 4 vCPUs (Intel Xeon).", "r²SCAN single point (8 atoms, 1,200 k-points): 29 s on 4 vCPUs (AMD EPYC).", "Together these used 14 vCPU-minutes."]}}